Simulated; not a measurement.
{"formula": "Ni24Pt5", "space_group": "I-43m", "property": "orbital make-up of the electronic states", "method": {"name": "r²SCAN, with Löwdin's projections of the states", "program": "our DFT code", "known_error": "In our tests on 61 crystals, our DFT code and VASP agreed within 0.05 eV on a centre and 1 point on a share nine times in ten, but another choice of orbitals often changes a share by 10 to 60% of itself, and typically moves a centre by 0.1 eV, or by 0.3 for an early metal's d and 0.7 for a metal's p."}, "notes": ["Our DFT code projects the states on free atoms' orbitals, made orthogonal by Löwdin's method, and our own script averages over energy, so counts and shares are approximate.", "A shell's centre is the mean energy of the middle 80% of its filled states, over all its element's atoms, and its marks are the means around their 10% and 90% points. Its count includes its share of the bonds, so a formally empty shell has one too.", "Energies are from the Fermi level, and states are counted down to −12 eV. A shell may have gaps between its marks, so its centre is a mean and needn't be a level. Weight in a distant band can pull a mark far out, and the centre too.", "Densities of states are of both spins, and are converged to about 5%, except beside narrow peaks and in dips. Those at the Fermi level are averaged over about 0.1 eV, so beside a steep edge they take in its tail.", "The rest of the states lies in shells that aren't named, such as most elements' outer s, or in no orbital, as between the atoms. Most metals' empty p shells aren't projected on, so their neighbours' counts and shares take in part of that weight.", "These states are calculated without spin–orbit coupling, which would split Pt 5d.", "The remaining notes are on the crystal's structure and ground state.", "r²SCAN can give a metal moments that are too large, or that the real one lacks, and can choose the wrong order."], "structure": {"cell": {"a": 8.732}, "sites": [["Ni", "24g", 0.092, 0.092, 0.2842], ["Ni", "24g", 0.1368, 0.1368, 0.5393], ["Pt", "2a", 0, 0, 0], ["Pt", "8c", 0.3131, 0.3131, 0.3131]], "relaxed_in": "r²SCAN", "starting_structure": "a calculated one from the Alexandria database"}, "values": {"filled_shells": {"Ni 3d": {"electrons_per_atom": 8.8, "centre_eV": -2.28, "lower_mark_eV": -4.4, "upper_mark_eV": -0.6}, "Pt 5d": {"electrons_per_atom": 9.1, "centre_eV": -3.68, "lower_mark_eV": -5.8, "upper_mark_eV": -0.9}}, "states_at_the_fermi_level_per_eV_per_atom": 1.2, "mean_states_per_eV_per_atom_in_ranges_from_the_fermi_level": {"−1.5 to 0 eV": 1.88, "−0.3 to 0 eV": 1.05, "0 to 0.3 eV": 1.22, "0 to 1.5 eV": 0.66}, "shares_at_the_fermi_level_percent": {"Ni 3d": 86, "Pt 5d": 6, "the rest": 7}, "states_at_the_fermi_level_per_eV_per_atom_of_its_element": {"Ni 3d": 1.25, "Pt 5d": 0.44}}, "ground_state": {"method": "r²SCAN", "program": "our DFT code", "energy_above_hull_meV_per_atom": 73, "magnetic_order": "ferromagnetic"}, "notes_on_the_results": {"notes": ["Within 1.5 eV of the Fermi level the density of states, per eV and atom and averaged over about 0.1 eV, is highest (2.69) at −1.40 eV. Within 1.5 eV of the Fermi level it is lowest (0.30) at +1.25 eV."]}, "run_times": {"this_property": ["Our DFT code, r²SCAN single point with density of states (29 atoms, 6×6×6 k-mesh, 11×11×11 k-mesh for the density of states, spin-polarised): 7.0 min on 16 vCPUs (Intel Xeon)."]}}